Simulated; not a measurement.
{"title": "Diffusion of N through W₂C, as an interstitial", "series": ["Light impurities in W₂C, between the sites", "N in conducting carbides, between the sites"], "method": "Plane-wave PAW DFT in VASP 6.6.1, in a neutral periodic cell of the ideal crystal, of fixed size, with no spin–orbit coupling. The supercells have no spin, though PBEsol tested the guest's main structures for a moment. The learned potentials PET-OMat-S 1.0 and PET-MAD-S 1.6 proposed structures and shaped the optimiser's steps, and give none of the values. r²SCAN relaxed them with quicker settings: a coarse 2×2×2 k-mesh, a smearing of 0.2 eV, a cutoff of 400 eV, and softer PAW datasets, some with fewer semicore shells. Those also gave the guest's force constants, by central differences with the host held still. Its final energies are single points at 500 eV, with the recommended or harder datasets, on a 5×5×5 mesh in the coarse mesh's density (Harris's energy), extrapolated from a smearing of 0.1 eV to none. For those each structure was given any symmetry that it had within 0.1 Å, and stretched to those datasets' lattice, which was relaxed at 800 eV. r²SCAN+rVV10, PBEsol and RPBE gave single points at those structures on the coarse mesh, stretched to each one's own lattice (for r²SCAN+rVV10 only to first order, by the pressure), and take r²SCAN's correction for the mesh and its force constants. Each relaxed its own gases and elements.", "search": "Between them the potentials found 44 forms and tried 173 paths. r²SCAN's runs on those that could matter numbered 43 for single points, 5 for relaxations and 5 for searches for saddles. Each new saddle that converged was followed down to its ends. Twenty random cases were searched again, harder and from another seed but with the same potentials. They gave no path that was over 0.02 eV (1%) lower. The guest may push out a host atom that stays near, but the crystal has no other defect. In a real film, grain boundaries are often much faster than the lattice.", "definitions": "A migration barrier is the highest saddle of the lowest path found on which the guest can travel without end in those directions, over its lowest form. Directions are on the conventional cell's three axes. The diffusivity is a lone interstitial's, from harmonic transition-state theory for each hop found, summed over the crystal's network of them. It counts only the guest's own vibrations, and leaves out the host's, tunnelling, recrossing, expansion, melting and changes of phase. The theory fails where a barrier is under a few kT, and an error of 0.1 eV is 0.75 decades at 400 °C. The activation energy and D₀ are those of the tangent to ln D against 1/kT. The permeability is the interstitials' steady flux times a film's thickness, with 1 bar of each named gas on one side and no guest on the other. It assumes a dilute solution, surfaces in equilibrium with the gases, and that no compound of the guest forms, so under a reactive gas it's only a coefficient, to be scaled down to the guest's real activity. A relaxation volume is the defect's swelling of the crystal at a fixed shape: the rise in the cell's pressure times its volume, over the bulk modulus for an even scaling of the perfect crystal. A free crystal's can differ much where the crystal is anisotropic or its atoms shift under pressure, and a small one even in sign. The strain energy is roughly what the even swelling would release, and hasn't been taken off.", "known_errors": "The main method was set against measurements of B, C, N or O in compounds: 1 of its activation energies was off by 8% (0.17 eV too high). That had too few cases for a verdict. Any other quantity here is unchecked. In tests, a still finer mesh moved barriers by up to 0.04 eV (3%) in eight cases, harder datasets at 600 eV by up to 0.01 eV (1%) in six, and a self-consistent density by as much in five. The fine mesh's own correction can be 0.2 eV (about 10%), so the path that the coarse one chose may not be quite the lowest. The cell's size wasn't tested. Relaxation volumes come from the coarse mesh, and were up to 12% off for five interstitials, and probably about 20% for copper's vacancy, though one doubtful test gave 50%. A hop that seemed to lie well under the highest had only one single point, which can miss its top.", "doubts": ["Some of these results are doubtful; see the notes after them."], "host": {"name": "W₂C", "structure": "ε-Fe₂N type, a hexagonal metal with half its octahedral holes filled", "space_group": "P-31m (162)", "r²SCAN lattice constants, Å": [5.234, 5.234, 4.748], "r²SCAN bulk modulus, under a uniform stretch with no relaxation, GPa": 356, "supercell": "108 sites, about 11 Å or more from their images", "formation energy, eV per atom": {"r²SCAN": -0.01, "r²SCAN+rVV10": -0.01, "PBEsol": -0.07, "RPBE": -0.04}, "r²SCAN mean Bader charges, e": {"W": 0.85, "C": -1.71}}, "traps": "In r²SCAN, the C vacancy binds this guest by 1.14 eV. In r²SCAN, the W vacancy binds this guest by 0.97 eV. With vacancies in equilibrium, r²SCAN has at most about 10^-7 of the guests as interstitials at 400 °C. So a measured diffusivity would be that much lower, unless the guest moves faster with vacancies, which wasn't calculated. Such traps lower the effective diffusivity, but not the steady permeation by interstitials.", "values": {"migration barrier within the (0 0 1) plane, eV": {"static": {"r²SCAN": 0.99, "r²SCAN+rVV10": 1.03, "PBEsol": 1.28, "RPBE": 0.99}, "with zero-point energies": {"r²SCAN": 0.97, "r²SCAN+rVV10": 1.01, "PBEsol": 1.26, "RPBE": 0.97}}, "migration barrier in all three dimensions, eV": {"static": {"r²SCAN": 2.01, "r²SCAN+rVV10": 2.06, "PBEsol": 2.2, "RPBE": 1.96}, "with zero-point energies": {"r²SCAN": 2.0, "r²SCAN+rVV10": 2.05, "PBEsol": 2.18, "RPBE": 1.94}}, "agreement": "r²SCAN, r²SCAN+rVV10, PBEsol and RPBE put the lowest static barrier from 0.99 to 1.28 eV, a spread of 29% of r²SCAN's value.", "diffusivity in the fastest direction": {"direction, in r²SCAN at 400 °C": "within the (0 0 1) plane", "log₁₀ D, with D in m²/s": {"100 °C": {"r²SCAN": -20.4, "r²SCAN+rVV10": -21.0, "PBEsol": -24.2, "RPBE": -20.4}, "400 °C": {"r²SCAN": -14.6, "r²SCAN+rVV10": -14.9, "PBEsol": -16.6, "RPBE": -14.5}, "800 °C": {"r²SCAN": -11.9, "r²SCAN+rVV10": -12.1, "PBEsol": -13.1, "RPBE": -11.9}}, "activation energy at 400 °C, eV": {"r²SCAN": 0.96, "r²SCAN+rVV10": 1.0, "PBEsol": 1.25, "RPBE": 0.96}, "log₁₀ D₀ at 400 °C, with D₀ in m²/s": {"r²SCAN": -7.4, "r²SCAN+rVV10": -7.4, "PBEsol": -7.2, "RPBE": -7.4}}, "diffusivity in the slowest direction": {"direction, in r²SCAN at 400 °C": "along [0 0 1]", "log₁₀ D, with D in m²/s": {"100 °C": {"r²SCAN": -34.0, "r²SCAN+rVV10": -34.6, "PBEsol": -36.3, "RPBE": -33.0}, "400 °C": {"r²SCAN": -22.0, "r²SCAN+rVV10": -22.4, "PBEsol": -23.3, "RPBE": -21.4}, "800 °C": {"r²SCAN": -16.5, "r²SCAN+rVV10": -16.7, "PBEsol": -17.3, "RPBE": -16.1}}, "activation energy at 400 °C, eV": {"r²SCAN": 1.98, "r²SCAN+rVV10": 2.03, "PBEsol": 2.15, "RPBE": 1.9}, "log₁₀ D₀ at 400 °C, with D₀ in m²/s": {"r²SCAN": -7.2, "r²SCAN+rVV10": -7.2, "PBEsol": -7.2, "RPBE": -7.2}}, "log₁₀ of the permeability in the fastest direction, in atoms m⁻¹ s⁻¹": {"under N₂": {"100 °C": {"r²SCAN": -8.9, "r²SCAN+rVV10": -7.3, "PBEsol": -8.0, "RPBE": -15.4}, "400 °C": {"r²SCAN": 2.7, "r²SCAN+rVV10": 3.6, "PBEsol": 3.3, "RPBE": -0.8}, "800 °C": {"r²SCAN": 8.2, "r²SCAN+rVV10": 8.7, "PBEsol": 8.6, "RPBE": 5.9}}, "under NH₃ and H₂": {"100 °C": {"r²SCAN": -12.2, "r²SCAN+rVV10": -10.6, "PBEsol": -14.5, "RPBE": -16.4}, "400 °C": {"r²SCAN": 3.5, "r²SCAN+rVV10": 4.3, "PBEsol": 2.2, "RPBE": 1.1}, "800 °C": {"r²SCAN": 10.9, "r²SCAN+rVV10": 11.4, "PBEsol": 10.2, "RPBE": 9.4}}}}, "the lowest form, in r²SCAN": {"form": "The guest is on a site of C, 0.04 Å from its centre. Site with no atom of its own within 0.7 Å: C (3.1 Å from the guest). An atom of C (3.8 Å from the guest) lies off the sites, or shares one. An atom of C (3.8 Å from the guest) lies off the sites, or shares one.", "guest's nearest atoms' distances, Å": {"W": [2.1, 2.1, 2.12, 2.12, 2.15, 2.15]}, "guest's Bader charge, e": -1.65, "guest's Bader volume, Å³": 8.7, "quanta of the guest's vibrations, meV": [56, 67, 74], "relaxation volume, Å³": 4.0, "strain energy of the fixed cell, eV": 0.01, "atoms around the guest (x y z from it, Å)": "W 1.77 0.01 -1.13; W 0.88 -1.54 1.13; W -0.92 1.51 -1.17; W -1.77 0.04 1.17; W 0.95 1.51 1.19; W -0.84 -1.58 -1.19; C 0.03 3.01 0.00; C -2.59 -1.53 0.00"}, "the highest saddle for travel within the (0 0 1) plane, in r²SCAN": {"on a hop in which": "the guest moves 0.78 Å", "form": "The guest lies 1.5 Å from the nearest site, which is one of W.", "guest's nearest atoms' distances, Å": {"W": [1.93, 1.94, 2.17, 2.47]}, "guest's Bader charge, e": -1.37, "guest's Bader volume, Å³": 9.4, "quanta of the guest's vibrations across the path, meV": [49, 108], "relaxation volume, Å³": 7.2, "strain energy of the fixed cell, eV": 0.04, "atoms around the guest (x y z from it, Å)": "W 0.84 -0.82 1.54; W -0.41 1.36 -1.33; W -0.23 -1.89 -1.03; W -1.91 0.95 1.25; C 1.59 -2.06 0.05; C -1.12 -0.46 -2.33; W 2.39 -0.47 -1.06; C -1.08 -0.52 2.52; C -1.09 2.59 0.20; C 1.51 1.05 -2.27; W 0.69 2.60 1.30; C 1.52 1.02 2.46; W -2.86 -0.53 -1.13; W -2.03 -2.00 1.34"}, "the highest saddle for travel in all three dimensions, in r²SCAN": {"on a hop in which": "an atom of C moves 2.1 Å", "form": "The guest lies 2.0 Å from the nearest site, which is one of W. Site with no atom of its own within 0.7 Å: C (2.2 Å from the guest). An atom of C (3.4 Å from the guest) lies off the sites, or shares one.", "guest's nearest atoms' distances, Å": {"W": [2.09, 2.09, 2.09, 2.21, 2.21, 2.21], "C": [2.67]}, "guest's Bader charge, e": -1.6, "guest's Bader volume, Å³": 8.7, "quanta of the guest's vibrations, meV": [58, 65, 65], "relaxation volume, Å³": 7.6, "strain energy of the fixed cell, eV": 0.05, "atoms around the guest (x y z from it, Å)": "W -1.81 0.03 -1.04; W 0.88 -1.58 -1.04; W 0.93 1.55 -1.04; W -0.84 -1.51 1.38; W 1.73 0.03 1.38; W -0.89 1.48 1.38; C 0.00 0.00 2.67; C -2.59 -1.50 0.19; C 2.59 -1.49 0.19; C 0.00 2.99 0.19; C 0.00 0.00 -3.36"}, "path": {"about": "These hops can be repeated without end, with any steps between forms that differ by under 0.35 Å, which are taken to have no barrier and aren't listed. Energies here are r²SCAN's with the quicker settings, which can be 0.1 eV or more off, over form A, which is the lowest. A form with no energy wasn't fully relaxed in DFT, and its shape may be a learned potential's. A is in none of these hops, so the barrier includes their forms' height over it, and reaching them from A may cost more.", "forms": {"A": {"energy, eV": 0.0, "form": "The guest is on a site of C, 0.04 Å from its centre. Site with no atom of its own within 0.7 Å: C (3.1 Å from the guest). An atom of C (3.8 Å from the guest) lies off the sites, or shares one. An atom of C (3.8 Å from the guest) lies off the sites, or shares one.", "guest's nearest atoms' distances, Å": {"W": [2.1, 2.1, 2.12, 2.12, 2.15, 2.15]}}, "B": {"energy, eV": 0.21, "form": "The guest lies 2.1 Å from the nearest site, which is one of W.", "guest's nearest atoms' distances, Å": {"W": [2.14, 2.14, 2.14, 2.14, 2.14, 2.14], "C": [2.53, 2.53]}}, "C": {"energy, eV": null, "form": "The guest lies 1.57 Å from the nearest site, which is one of W.", "guest's nearest atoms' distances, Å": {"W": [1.96, 1.96, 2.2, 2.2]}}, "D": {"energy, eV": null, "form": "The guest lies 1.53 Å from the nearest site, which is one of W.", "guest's nearest atoms' distances, Å": {"W": [1.95, 1.97, 2.09, 2.09], "C": [2.4]}}}, "hops": [{"from": "B", "to": "C", "in which": "the guest moves 0.96 Å", "top, eV": 1.0}, {"from": "C", "to": "D", "in which": "the guest moves 0.78 Å", "top, eV": 1.04}, {"from": "D", "to": "C", "in which": "the guest moves 0.78 Å", "top, eV": 1.04}, {"from": "C", "to": "B", "in which": "the guest moves 0.96 Å", "top, eV": 1.0}]}, "notes_on_the_results": {"doubts": ["This crystal has empty places, and in the lowest interstitial at least one of its atoms has left its own site, which may take a high barrier. The values assume that such an atom stays near, though it may go off altogether and leave the guest with a vacancy. By the quicker settings, the guest in the undisturbed crystal lies about 0.2 eV higher, and would have a higher solution energy, a stronger binding to vacancies and perhaps a lower barrier, by up to that much.", "At a limiting saddle it's mostly the host's atoms that move, so its prefactor assumes a quantum of 20 meV for them."]}, "run_times": ["a perfect crystal, relaxed in r²SCAN in VASP, 4 runs (1 to 9 atoms): 68 to 2,898 s each on 32 vCPUs (AMD EPYC).", "a perfect crystal, relaxed in PBEsol in VASP, 3 runs (1 to 9 atoms): 49 to 1,292 s each on 32 vCPUs (AMD EPYC, Intel Xeon).", "a perfect crystal, relaxed in RPBE in VASP, 3 runs (1 to 9 atoms): 35 to 845 s each on 32 vCPUs (AMD EPYC, Intel Xeon).", "a perfect crystal, relaxed in r²SCAN+rVV10 in VASP, 3 runs (1 to 9 atoms): 68 to 3,375 s each on 32 vCPUs (AMD EPYC, Intel Xeon).", "a reference gas, relaxed in r²SCAN in VASP, with its vibrations, 3 runs (2 to 4 atoms): 197 to 542 s each on 16 vCPUs (AMD EPYC).", "a reference gas, relaxed in PBEsol in VASP, with its vibrations, 3 runs (2 to 4 atoms): 131 to 211 s each on 16 vCPUs (AMD EPYC).", "a reference gas, relaxed in RPBE in VASP, with its vibrations, 3 runs (2 to 4 atoms): 90 to 210 s each on 16 vCPUs (AMD EPYC).", "a reference gas, relaxed in r²SCAN+rVV10 in VASP, with its vibrations, 3 runs (2 to 4 atoms): 550 to 1,448 s each on 16 vCPUs (AMD EPYC).", "single points in r²SCAN and r²SCAN+rVV10 in VASP, with Bader charges by critic2, and r²SCAN's levels on the fine mesh, 9 runs (108 to 109 atoms): 2,681 to 12,478 s each on 32 vCPUs (AMD EPYC, Intel Xeon).", "a PBEsol single point in VASP, on the coarse mesh, 9 runs (108 to 109 atoms): 767 to 1,053 s each on 16 vCPUs (AMD EPYC, Intel Xeon).", "a RPBE single point in VASP, on the coarse mesh, 9 runs (108 to 109 atoms): 789 to 1,592 s each on 16 vCPUs (AMD EPYC, Intel Xeon).", "a search for forms and paths with the learned potential PET-OMat-S 1.0, which only proposes structures (109 atoms): 879 s on 8 vCPUs (Intel Xeon).", "a search for forms and paths with the learned potential PET-MAD-S 1.6, which only proposes structures (109 atoms): 2,302 s on 8 vCPUs (AMD EPYC).", "the choice of the next runs, with any further paths from the learned potential PET-OMat-S 1.0, 8 runs: 3 to 247 s each on 4 vCPUs (AMD EPYC).", "a r²SCAN single point in VASP, to screen a proposed structure, 43 runs (109 atoms): 462 to 1,393 s each on 16 vCPUs (AMD EPYC, Intel Xeon).", "a r²SCAN relaxation in VASP, with the guest's force constants, 5 runs (109 atoms): 1,937 to 2,670 s each on 32 vCPUs (AMD EPYC, Intel Xeon).", "a r²SCAN search for a saddle in VASP, with the guest's force constants and a descent to its ends, 5 runs (109 atoms): 4,128 to 8,593 s each on 32 vCPUs (AMD EPYC).", "PBEsol single points in VASP, with and without spin, 2 runs (109 atoms): 2,309 to 3,733 s each on 16 vCPUs (AMD EPYC)."]}